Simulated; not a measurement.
{"formula": "FeRh2Cu", "space_group": "P4/mmm", "property": "magnetic ground state among collinear orders", "method": {"name": "r²SCAN", "program": "dft", "known_error": "On metals of V to Ni other than oxides and halides in our tests, it told rightly whether a magnet has a net moment or is an antiferromagnet in 82 of 96, made strong magnets' net moments 14% too large on average, and gave moments to 13 of 22 that have no magnetic order. Its competing phases and elements may have used any of our builds. Put on one zero, their energies agreed within 0.13 meV per atom in nine of ten, but about one magnetic run in fifty ended in another state."}, "notes": ["The moments are spins alone, and a site's is that within a sphere whose radius is about 0.4 of its atom's shortest bond.", "r²SCAN puts the magnetic metals Cr, Fe and Co too low in energy beside many of their compounds, so one that has been made can seem unstable, most of all where that element is among its competing phases.", "Plain r²SCAN's moments in the antiferromagnetic metals that we tested were about right where the measured ones are large, but 1 to 2 μB too high where those are about 2 μB or less. Plain r²SCAN also gives moments, small or large, to many metals that have no magnetic order."], "caution": "Some of these results are doubtful; see the notes after them.", "values": {"magnetic_order": "antiferromagnetic", "kind_of_order_is_decided_in_this_method": true, "net_moment_μB_per_formula_unit": 0.0, "site_moments_μB": {"Fe": [3.39, -3.39], "Rh": [0.86, -0.86, 0.73, -0.73], "Cu": [0.09, -0.09, 0.0]}, "list_of_orders": [{"order": "the ground state's order (spins opposed in none of the Fe–Fe pairs at 3.00 Å and half at 5.82 Å)", "energy_meV_per_magnetic_atom": -11.4}, {"order": "spins opposed in none of the Fe–Fe pairs at 3.00 Å and all at 5.82 Å", "energy_meV_per_magnetic_atom": -3.8}, {"order": "parallel spins", "energy_meV_per_magnetic_atom": 0}, {"order": "spins opposed in 1/4 of the Fe–Fe pairs at 3.00 Å and all at 5.82 Å", "energy_meV_per_magnetic_atom": 103}, {"order": "spins opposed in all of the Fe–Fe pairs at 3.00 Å and all at 5.82 Å", "energy_meV_per_magnetic_atom": 178}]}, "structure": {"cell": {"a": 2.999, "c": 5.799}, "sites": [["Fe", "1a", 0, 0, 0], ["Rh", "2h", 0.5, 0.5, 0.2492], ["Cu", "1b", 0, 0, 0.5]], "relaxed_in": "r²SCAN", "starting_structure": "a calculated one from the Alexandria database"}, "ground_state": {"method": "r²SCAN", "program": "dft", "energy_above_hull_meV_per_atom": 44}, "notes_on_the_results": {"notes": ["By their coarse meshes of k-points, the list's energies can be several meV off.", "Spins are parallel out to 4.24 Å, and opposed in half of the Fe–Fe pairs at 5.80 Å and in none at 6.00 Å. The spins form (001) layers 5.8 Å apart, two up and two down.", "This is the lowest state found from 11 collinear starts. The list's distances and energies, per Fe, are from rougher runs with fewer k-points, on the structure relaxed from parallel spins. With the two compared states relaxed and with the full k-points, this state lies 11.1 meV per Fe below parallel spins. The list leaves out further states, from +123 up.", "The ground state leaves out spin–orbit coupling, which is strong on Rh, and can change or remove the moments, and with them the order and any gap."]}}